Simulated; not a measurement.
{"formula": "V2FeRu3", "space_group": "P4/mmm", "property": "Bader charges", "method": {"name": "r²SCAN, with Bader's analysis of the density", "program": "our DFT code", "known_error": "In our tests on over 100 crystals, our DFT code's and VASP's mean charges of an element differed by 0.01 e in the median, and by about 0.3 e at most, in perchlorates, where our DFT code's match a calculation with all the electrons."}, "notes": ["Sites are numbered by element in the order of the structure's list, and are given only where an element's atoms differ by 0.05 e or more.", "A Bader charge is not an oxidation state: in a salt it's usually smaller, and in an alloy it also counts how the atoms share the space.", "Our own script averages the atoms' charges, and gives any maximum of the density on a bond between two like atoms of a non-metal or metalloid to those atoms.", "Electrons between the atoms, as in an electride, count as an atom's unless the density has a maximum there.", "The remaining notes are on the crystal's structure and ground state.", "r²SCAN puts the magnetic metals Cr, Fe and Co too low in energy beside many of their compounds, so one that has been made can seem unstable, most of all where that element is among its competing phases.", "r²SCAN can give a metal moments that are too large, or that the real one lacks, and can choose the wrong order."], "values": {"mean_charges_e": {"V": 1.15, "Fe": 0.5, "Ru": -0.93}, "charges_of_unlike_sites_e": {"Ru1": -1.06, "Ru2": -0.87}, "mean_basin_volumes_Å3": {"V": 9.1, "Fe": 10.6, "Ru": 17.1}}, "structure": {"cell": {"a": 2.999, "c": 8.896}, "sites": [["V", "2g", 0, 0, 0.3263], ["Fe", "1a", 0, 0, 0], ["Ru", "1d", 0.5, 0.5, 0.5], ["Ru", "2h", 0.5, 0.5, 0.171]], "relaxed_in": "r²SCAN", "starting_structure": "a calculated one from the Alexandria database"}, "ground_state": {"method": "r²SCAN", "program": "our DFT code", "energy_above_hull_meV_per_atom": 3, "magnetic_order": "ferrimagnetic"}, "run_times": {"this_property": ["Our DFT code, r²SCAN single point with Bader charges (6 atoms, 1,152 k-points, spin-polarised): 64 s on 4 vCPUs (AMD EPYC)."]}}